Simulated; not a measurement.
{"formula": "YPdSn", "space_group": "Pnma", "property": "vacancy", "of": {"defect": "Y vacancy", "charge": 0}, "method": {"name": "r²SCAN supercell, relaxed in a fixed cell", "program": "dft", "known_error": "In 25 pure metals the vacancy's energy was 0.3 eV from the measured one on average and up to 1.1 eV off; no alloy or metallic compound was checked, and of magnetic compounds only two oxides, whose O vacancies were 0.3 and 0.9 eV too high."}, "notes": ["It is in a supercell of 48 atoms that repeats every 10.7 Å.", "In the compound the chemical potential of Y is at most its element's, and wherever it is lower, the vacancy costs less by as much.", "The values leave out spin–orbit coupling."], "values": {"formation_energy_with_its_atom_put_in_its_element_eV": 3.39, "the_same_with_no_atom_moved_eV": 3.7, "element_as": "hcp Y (space group P6_3/mmc, ferromagnetic in r²SCAN, unlike the real metal; the moments lower that metal by about 40 meV per Y atom)", "change_of_net_moment_muB": 0.0}, "structure": {"cell": {"a": 7.228, "b": 4.617, "c": 7.933}, "sites": [["Y", "4c", 0.0087, 0.25, 0.2071], ["Pd", "4c", 0.2985, 0.25, 0.9167], ["Sn", "4c", 0.1959, 0.25, 0.5883]], "relaxed_in": "r²SCAN", "starting_structure": "a calculated one from the Materials Project"}, "ground_state": {"method": "r²SCAN", "program": "dft", "energy_above_hull_meV_per_atom": 0, "magnetic_order": "none"}, "notes_on_the_results": {"notes": ["Relaxing moves the nearest atoms: 6 Pd by 0.09 Å outwards on average; 6 Sn by 0.02 to 0.19 Å inwards; 2 Y by 0.08 Å inwards on average.", "A learned potential (PET-OMat) gave DFT its first guess, and found no other low minimum by pushing the atoms around this vacancy."]}, "run_times": {"this_property": ["The learned potential PET-OMat, relaxations of a supercell with a vacancy (47 atoms, 1 defect position): 27 s on 16 vCPUs (AMD EPYC).", "r²SCAN relaxation in a fixed cell, 2 runs (16 k-points, 4 steps): 24 s (47 atoms) and 55 s (48 atoms) on 16 vCPUs (AMD EPYC).", "r²SCAN single point, 5 runs: from 14 s (12 atoms, 512 k-points) to 1.7 min (47 atoms, 128 k-points) on 16 vCPUs, summing to 4.3 min.", "r²SCAN single point (12 atoms, 64 k-points): 18 s on 4 vCPUs (Intel Xeon).", "Together these used 98 vCPU-minutes.", "Its runs, timed or not, include those on the perfect crystal, but not any shared ones behind its element's energy."]}}